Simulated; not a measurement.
{"formula": "NaHF2", "space_group": "I4/mcm", "property": "Seebeck coefficient against doping and temperature", "of": {"carriers": "electrons"}, "method": {"name": "Boltzmann equation at a constant relaxation time, on r²SCAN's bands with spin–orbit coupling", "program": "The DFT code and BoltzTraP2 26.3.1", "known_error": "In our only tests with gaps over 1 eV in r²SCAN, on three oxides and TiCoSb, whose gaps reach 2.2 eV, it fell short of all 14 measured coefficients, typically by a third."}, "notes": ["BoltzTraP2 interpolated the bands from 257 k-points that symmetry leaves distinct, and misses further points near the edges by about 1 meV.", "Each mass is that of one parabolic band with as many electrons and the same conductivity or Seebeck coefficient.", "The values without an axis are for grains of all orientations side by side.", "While one sign of carrier conducts, the coefficient depends on how the relaxation time changes with energy, and not on its length. The second set of values has scattering in proportion to the density of states, which in doped crystals missed measurements by more, nearly always falling short, and sometimes had the wrong sign.", "The highest power factor is sought among the dopings of 10¹⁷ to 10²¹ per cm³ that give the coefficient the carriers' own sign, and leave the Fermi level within 0.5 eV of the gap.", "Doping only moves the Fermi level in the static crystal's bands, which is crude at 10²¹ per cm³. Phonon drag and polarons are left out, and whether the crystal can be so doped or so heated isn't calculated.", "The remaining notes are on the crystal's structure and ground state.", "The gap of a halide in r²SCAN is typically 25 to 35% too narrow, by our tests."], "caution": "Some of these results are doubtful; see the notes after them.", "values": {"net_doping_per_cm3": [1e+18, 1e+19, 1e+20, 1e+21], "seebeck_coefficient_microvolt_per_K": {"300 K": [-420, -228, -76, null], "600 K": [-510, -314, -136, null], "900 K": [-563, -366, -179, null]}, "seebeck_coefficient_with_scattering_by_density_of_states_microvolt_per_K": {"300 K": [-372, -185, -52, null], "600 K": [-463, -269, -101, null], "900 K": [-516, -320, -139, null]}, "seebeck_coefficient_by_axis_microvolt_per_K": {"a": {"300 K": [-420, -228, -76, null], "600 K": [-510, -314, -136, null], "900 K": [-563, -366, -179, null]}, "c": {"300 K": [-420, -228, -77, null], "600 K": [-510, -314, -136, null], "900 K": [-563, -366, -179, null]}}, "conductivity_over_relaxation_time_1e18_per_ohm_m_s": {"300 K": [0.049, 0.49, 4.8, null], "600 K": [0.049, 0.49, 4.8, null], "900 K": [0.048, 0.48, 4.7, null]}, "conductivity_over_relaxation_time_by_axis_1e18_per_ohm_m_s": {"a": {"300 K": [0.049, 0.49, 4.8, null], "600 K": [0.048, 0.48, 4.7, null], "900 K": [0.047, 0.47, 4.7, null]}, "c": {"300 K": [0.05, 0.5, 5.0, null], "600 K": [0.05, 0.5, 4.9, null], "900 K": [0.049, 0.49, 4.9, null]}}, "fermi_level_above_the_conduction_band_bottom_eV": {"300 K": [-0.06, 0.01, 0.13, null], "600 K": [-0.18, -0.05, 0.12, null], "900 K": [-0.31, -0.13, 0.09, null]}, "conductivity_mass_in_electron_masses": {"300 K": [0.57, 0.57, 0.58, null], "600 K": [0.58, 0.58, 0.59, null], "900 K": [0.59, 0.59, 0.59, null]}, "seebeck_mass_in_electron_masses": {"300 K": [0.57, 0.57, 0.57, null], "600 K": [0.57, 0.57, 0.57, null], "900 K": [0.57, 0.57, 0.57, null]}, "highest_power_factor_over_relaxation_time_1e10_W_per_m_K2_s": {"300 K": 3.2, "600 K": 8.8, "900 K": 16}, "doping_at_that_power_factor_per_cm3": {"300 K": 4e+19, "600 K": 1e+20, "900 K": 2e+20}, "seebeck_coefficient_at_that_power_factor_microvolt_per_K": {"300 K": -130, "600 K": -131, "900 K": -131}, "gap_of_these_bands_eV": 8.08}, "structure": {"cell": {"a": 5.145, "c": 5.753}, "sites": [["Na", "4a", 0, 0, 0.25], ["H", "4d", 0, 0.5, 0], ["F", "8h", 0.1563, 0.6563, 0]], "relaxed_in": "r²SCAN", "starting_structure": "a calculated one from the Materials Cloud three-dimensional crystals database, as copied in the data set Massive Atomic Diversity"}, "ground_state": {"method": "r²SCAN", "program": "dft", "energy_above_hull_meV_per_atom": 18, "magnetic_order": "none"}, "notes_on_the_results": {"notes": ["The bands have a gap of 8.08 eV, against a gap of 8.08 eV without spin–orbit coupling.", "Within 0.3 eV of their bottom, the conduction bands have minima at Γ (one valley).", "A null Seebeck coefficient at one doping is where the Fermi level would lie over 0.5 eV beyond the gap, which wasn't calculated.", "The remaining notes are on the crystal's structure and ground state.", "The crystal lies 18 meV per atom above another structure of this formula, a measured one (COD 1541847) in space group R-3m."]}, "run_times": {"this_property": ["r²SCAN+SOC single point with band energies, 2 runs (8 atoms, 5×5×5 k-mesh): 4 s (bands at 59 k-points) and 7 s (bands at 218 k-points) on 16 vCPUs (Intel Xeon).", "r²SCAN+SOC single point with band energies (8 atoms, 5×5×5 k-mesh, bands at 16 k-points): 7 s on 4 vCPUs (Intel Xeon).", "BoltzTraP2, band interpolation and Boltzmann transport (8 atoms, 8 bands, 257 irreducible k-points): 8 s on 4 vCPUs (AMD EPYC).", "BoltzTraP2, band interpolation and search for valleys (8 atoms, 8 bands, 257 irreducible k-points): 4 s on 4 vCPUs (AMD EPYC).", "Together these used 4.2 vCPU-minutes."]}}